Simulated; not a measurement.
{"formula": "Y10Ge3Bi3", "space_group": "P-62m", "property": "electric field gradients and quadrupole couplings", "method": {"name": "r²SCAN", "program": "dft", "known_error": "In our tests on 74 crystals, 83 quadrupole couplings of various elements lay typically 10% from the measured ones, and within 25% four times in five, though small ones can be far off."}, "notes": ["The gradients are for atoms at rest. Vzz is the tensor's principal value of largest size. A coupling is the size of eQVzz/h, for the isotope's tabulated quadrupole moment Q (Stone, IAEA, INDC(NDS)-0833, 2021, and for Bi arXiv:2503.19488). A site's number counts its element's sites in the structure's order. The gradients are calculated with harder PAW data than usual, which can change the gradients at elements other than Bi by about a tenth.", "Spin–orbit coupling is left out, which can move the gradients at and beside Bi. In our tests it moved some heavy elements' by next to nothing, and Bi's in Bi₂Se₃ by over half."], "caution": "Some of these results are doubtful; see the notes after them.", "values": {"sites": {"Y1": {"Vzz_1e21_V_per_m2": -6.9, "asymmetry": 0.74}, "Y2": {"Vzz_1e21_V_per_m2": -3.08, "asymmetry": 0.95}, "Y3": {"Vzz_1e21_V_per_m2": 3.22, "asymmetry": 0.0}, "Ge": {"Vzz_1e21_V_per_m2": 6.23, "asymmetry": 0.22, "isotope": "73Ge", "quadrupole_coupling_size_MHz": 29.5, "highest_NQR_line_MHz": 4.9}, "Bi": {"Vzz_1e21_V_per_m2": 21.7, "asymmetry": 0.24, "Vzz_axis": "along c", "isotope": "209Bi", "quadrupole_coupling_size_MHz": 222, "highest_NQR_line_MHz": 36.8}}}, "structure": {"cell": {"a": 8.823, "c": 6.444}, "sites": [["Y", "3f", 0.2442, 0, 0], ["Y", "3g", 0.7581, 0, 0.5], ["Y", "4h", "1/3", "2/3", 0.2383], ["Ge", "3f", 0.6135, 0, 0], ["Bi", "3g", 0.3947, 0, 0.5]], "relaxed_in": "r²SCAN", "starting_structure": "a calculated one, made by putting other elements into a structure from the Materials Project or the Crystallography Open Database and relaxing it with the learned potential PET-OMat"}, "ground_state": {"method": "r²SCAN", "program": "dft", "energy_above_hull_meV_per_atom": 51, "magnetic_order": "none", "kind_of_order_is_decided_in_this_method": false}, "notes_on_the_results": {"notes": ["By Löwdin's projections, Bi's p orbital along the axis of Vzz holds 1.24 electrons, and the two across it 1.29 each on average. These counts move charge from anions to cations, so they compare only between sites with like neighbours, and to about 0.03 electron. In our tests an imbalance of under 0.2 electron followed the gradient poorly.", "At Y1, Y2, Y3 and Ge, a coarser mesh of k-points may change the gradient by up to a quarter, or by 0.04 × 10²¹ V/m² where it is small.", "Where the asymmetry is near 1, Vzz's sign and axis say little.", "The remaining notes are on the crystal's structure and ground state.", "The magnetic order is undecided, since the lowest states are too close to rank with confidence."]}, "run_times": {"this_property": ["r²SCAN single point with electric field gradients (16 atoms, 640 k-points, 800 eV cutoff): 73 s on 16 vCPUs (AMD EPYC).", "r²SCAN single point with electric field gradients (16 atoms, 288 k-points, 800 eV cutoff): 2.9 min on 4 vCPUs (AMD EPYC).", "r²SCAN single point (16 atoms, 288 k-points): 78 s on 4 vCPUs (AMD EPYC).", "Together these used 36 vCPU-minutes."]}}